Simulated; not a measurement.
{"formula": "CdS", "space_group": "R3m", "property": "Raman spectrum", "method": {"name": "harmonic modes at Γ, from force constants by displacements in r²SCAN+rVV10, and Born charges and Raman tensors by perturbation theory in r²SCAN, with Placzek's formula for a powder's areas at 532 nm and 300 K, off resonance", "program": "The DFT code, with our own scripts for the modes, their symmetries and their areas", "known_error": "In our tests on 40 insulators, half of 110 measured Raman lines were met within 1.4%, and nine in ten within 7%; the line of largest area was the one that is measured strongest in 8 of 10 crystals (whose spectra we took from memory), and no efficiency was set against a measured one."}, "notes": ["Strongest means of largest area. Widths aren't calculated, and a narrow line may stand taller.", "Only a few kinds of bond are examined in naming a mode's motion, so it may also stretch others.", "Polar modes are given at their transverse frequencies, with only the Raman area that is scattered within about 15 cm⁻¹ of those. Their longitudinal and oblique waves scatter at other frequencies, and are left out of the lines, the total and the shares.", "Stability away from Γ wasn't calculated.", "The remaining notes are on the crystal's structure and ground state.", "The gap in r²SCAN+rVV10 is typically 20 to 30% too narrow, by our tests."], "caution": "Some of these results are doubtful; see the notes after them.", "structure": {"cell": {"a": 4.141, "c": 30.343}, "sites": [["Cd", "3a", 0, 0, 0], ["Cd", "3a", 0, 0, 0.2221], ["Cd", "3a", 0, 0, 0.4444], ["S", "3a", 0, 0, 0.0836], ["S", "3a", 0, 0, 0.3057], ["S", "3a", 0, 0, 0.528]], "relaxed_in": "r²SCAN+rVV10", "starting_structure": "a calculated one from the Alexandria database"}, "values": {"lines_allowed_by_symmetry": 10, "strongest_line_cm-1": 247, "strongest_line_percent_of_area": 32, "strongest_line_efficiency_1e-9_per_cm_per_sr": 48, "total_efficiency_1e-9_per_cm_per_sr": 150, "lines": [{"frequency_cm-1": 36, "symmetry": "E", "area_percent_of_strongest": null, "kinetic_energy_and_motion": "Cd 82%, S 18%"}, {"frequency_cm-1": 37, "symmetry": "E", "area_percent_of_strongest": null, "kinetic_energy_and_motion": "Cd 82%, S 18%"}, {"frequency_cm-1": 119, "symmetry": "A1", "area_percent_of_strongest": "<1", "kinetic_energy_and_motion": "Cd 92%"}, {"frequency_cm-1": 119, "symmetry": "A1", "area_percent_of_strongest": 2, "kinetic_energy_and_motion": "Cd 92%"}, {"frequency_cm-1": 231, "symmetry": "A1", "area_percent_of_strongest": 95, "kinetic_energy_and_motion": "S 78%, Cd 22%; stretches Cd–S"}, {"frequency_cm-1": 236, "symmetry": "E", "area_percent_of_strongest": 96, "kinetic_energy_and_motion": "S 78%, Cd 22%; stretches Cd–S"}, {"frequency_cm-1": 247, "symmetry": "E", "area_percent_of_strongest": 100, "kinetic_energy_and_motion": "S 82%, Cd 18%; stretches Cd–S"}, {"frequency_cm-1": 250, "symmetry": "E", "area_percent_of_strongest": 2, "kinetic_energy_and_motion": "S 82%, Cd 18%; stretches Cd–S"}, {"frequency_cm-1": 299, "symmetry": "A1", "area_percent_of_strongest": 12, "kinetic_energy_and_motion": "S 92%; stretches Cd–S"}, {"frequency_cm-1": 300, "symmetry": "A1", "area_percent_of_strongest": 2, "kinetic_energy_and_motion": "S 92%; stretches Cd–S"}], "optical_modes_by_where_symmetry_allows_them": {"Raman and infrared": "5A1 + 5E"}, "mean_electronic_permittivity": 5.42}, "measured": ["Measured on CdS (P63mc): electronic permittivity 5.2.", "Measured on CdS (P63mc): electronic permittivity 5.32."], "ground_state": {"method": "r²SCAN+rVV10", "program": "dft", "energy_above_hull_meV_per_atom": 0, "magnetic_order": "none"}, "notes_on_the_results": {"notes": ["Its lines under 50 cm⁻¹ aren't counted among the strongest, in the shares or in the efficiencies. They lie close to the laser's own line, and their areas go nearly as the inverse square of an unsure frequency. As calculated, and in percent of the strongest line above 50 cm⁻¹, those areas are 3 at 36 and 134 at 37 cm⁻¹.", "The line at 236 cm⁻¹ is 96% as strong as the strongest, so a small error could make them change places.", "For the three strongest lines above 50 cm⁻¹, the sites with at least 15% of the kinetic energy are: S1 (57%) and S2 (16%) in the E line at 247 cm⁻¹; S3 (28%), S2 (27%) and S1 (23%) in the E line at 236 cm⁻¹; S2 (27%), S3 (26%) and S1 (25%) in the A1 line at 231 cm⁻¹. An element's sites are numbered in the structure's order.", "With a least direct gap of only 1.57 eV in r²SCAN+rVV10, the Raman strengths are rough, and in our test a gap of 1.2 eV gave ZnO the wrong strongest line. They grow fast as a gap narrows, so any error in the gap shows in them, and a laser of 2.33 eV that is near the real gap, or above it, gives other strengths, by resonance."]}, "run_times": {"this_property": ["r²SCAN+rVV10 finite-difference Γ-point phonons with their ground state (6 atoms, 98 k-points): 19 s on 16 vCPUs (AMD EPYC).", "r²SCAN DFPT permittivity and Born charges with their ground state (6 atoms, 98 k-points, 784-point k-mesh for the density and further k-points of its own for the field's response): 83 s on 4 vCPUs (AMD EPYC).", "r²SCAN DFPT Raman tensors and χ⁽²⁾ with their ground state (6 atoms, 6×6×6 k-mesh, 10×10×10 k-mesh for the density and further k-points of its own for the field's response): 6.1 min on 16 vCPUs (AMD EPYC).", "Together these used 1.8 vCPU-hours."]}}